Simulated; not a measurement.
{"formula": "BaGdO3", "space_group": "R-3c", "property": "shifts of the vibrations at Γ with pressure", "method": {"name": "harmonic modes at Γ, from force constants by displacements in r²SCAN, in cells with 2% less and more volume, with the shape and atoms relaxed, in the same magnetic order", "program": "The DFT code, with our own scripts for the modes and their slopes", "known_error": "In our only test on a metal, Sb, the slope was nearly twice the measured one, while in 14 insulators without moments, half of 62 measured slopes, all under 10 cm⁻¹ per GPa, were met within 0.4."}, "notes": ["A Grüneisen parameter is −d ln ν/d ln V, and a slope is that times the frequency over the bulk modulus, both at zero pressure and 0 K.", "A line whose frequency is imaginary or zero is given no shift.", "In our tests, two codes' Grüneisen parameters differed by up to 0.15 for lines above 170 cm⁻¹, and mostly by up to 0.4 for those from 90 to 150, and none under 90 was compared. For a line near 90 cm⁻¹ that pressure softens fast, they were −5.9 and −4.4.", "In our tests on 20 non-magnetic metals in r²SCAN, 1.5 times the k-points along each axis changed the highest line's Grüneisen parameter by 3% or less in 18, and by 10 and 14% in the other two.", "A negative frequency is an imaginary one.", "The k-points can move a metal's low modes far: in our tests a denser mesh raised one by half in one metal, and made a large imaginary one real in another.", "The remaining notes are on the crystal's structure and ground state.", "Without a U, r²SCAN can turn an insulating oxide or halide with moments into a metal.", "r²SCAN can choose the wrong magnetic order in a metal."], "caution": "Some of these results are doubtful; see the notes after them.", "values": {"highest_mode_slope_cm-1_per_GPa": 6.7, "highest_mode_gruneisen_parameter": 1.2, "least_gruneisen_parameter_of_modes_from_50_cm-1": -0.15, "modes": [{"frequency_cm-1": -35, "symmetry": "Eg", "allowed_in": "Raman", "gruneisen_parameter": null, "slope_cm-1_per_GPa": null, "kinetic_energy_and_motion": "O 82%, Ba 18%"}, {"frequency_cm-1": 68, "symmetry": "A2u", "allowed_in": "infrared", "gruneisen_parameter": 7.2, "slope_cm-1_per_GPa": 4.8, "kinetic_energy_and_motion": "Ba 54%, O 29%, Gd 17%"}, {"frequency_cm-1": 69, "symmetry": "A2g", "allowed_in": "neither Raman nor infrared", "gruneisen_parameter": 5.7, "slope_cm-1_per_GPa": 3.8, "kinetic_energy_and_motion": "Ba 95%"}, {"frequency_cm-1": 105, "symmetry": "Eu", "allowed_in": "infrared", "gruneisen_parameter": 2.7, "slope_cm-1_per_GPa": 2.7, "kinetic_energy_and_motion": "Ba 51%, O 27%, Gd 23%"}, {"frequency_cm-1": 118, "symmetry": "Eg", "allowed_in": "Raman", "gruneisen_parameter": 1.9, "slope_cm-1_per_GPa": 2.2, "kinetic_energy_and_motion": "Ba 81%, O 19%"}, {"frequency_cm-1": 163, "symmetry": "Eu", "allowed_in": "infrared", "gruneisen_parameter": 1.9, "slope_cm-1_per_GPa": 3.0, "kinetic_energy_and_motion": "Gd 71%, O 26%"}, {"frequency_cm-1": 171, "symmetry": "A1u", "allowed_in": "neither Raman nor infrared", "gruneisen_parameter": 1.84, "slope_cm-1_per_GPa": 3.0, "kinetic_energy_and_motion": "Gd 97%"}, {"frequency_cm-1": 172, "symmetry": "Eu", "allowed_in": "infrared", "gruneisen_parameter": 0.97, "slope_cm-1_per_GPa": 1.6, "kinetic_energy_and_motion": "O 55%, Gd 39%"}, {"frequency_cm-1": 194, "symmetry": "A1g", "allowed_in": "Raman", "gruneisen_parameter": 1.71, "slope_cm-1_per_GPa": 3.2, "kinetic_energy_and_motion": "O 100%"}, {"frequency_cm-1": 198, "symmetry": "A2u", "allowed_in": "infrared", "gruneisen_parameter": -0.15, "slope_cm-1_per_GPa": -0.3, "kinetic_energy_and_motion": "O 62%, Gd 32%"}, {"frequency_cm-1": 244, "symmetry": "Eu", "allowed_in": "infrared", "gruneisen_parameter": 1.26, "slope_cm-1_per_GPa": 3.0, "kinetic_energy_and_motion": "O 82%, Gd 17%"}, {"frequency_cm-1": 261, "symmetry": "A1u", "allowed_in": "neither Raman nor infrared", "gruneisen_parameter": 1.52, "slope_cm-1_per_GPa": 3.8, "kinetic_energy_and_motion": "O 97%"}, {"frequency_cm-1": 263, "symmetry": "A2g", "allowed_in": "neither Raman nor infrared", "gruneisen_parameter": 0.25, "slope_cm-1_per_GPa": 0.6, "kinetic_energy_and_motion": "O 95%"}, {"frequency_cm-1": 301, "symmetry": "Eg", "allowed_in": "Raman", "gruneisen_parameter": 0.8, "slope_cm-1_per_GPa": 2.3, "kinetic_energy_and_motion": "O 99%"}, {"frequency_cm-1": 426, "symmetry": "Eg", "allowed_in": "Raman", "gruneisen_parameter": 1.97, "slope_cm-1_per_GPa": 8.2, "kinetic_energy_and_motion": "O 100%; stretches Gd–O"}, {"frequency_cm-1": 448, "symmetry": "A2u", "allowed_in": "infrared", "gruneisen_parameter": 2.05, "slope_cm-1_per_GPa": 8.9, "kinetic_energy_and_motion": "O 95%; stretches Gd–O"}, {"frequency_cm-1": 458, "symmetry": "Eu", "allowed_in": "infrared", "gruneisen_parameter": 2.05, "slope_cm-1_per_GPa": 9.1, "kinetic_energy_and_motion": "O 96%; stretches Gd–O"}, {"frequency_cm-1": 572, "symmetry": "A2g", "allowed_in": "neither Raman nor infrared", "gruneisen_parameter": 1.2, "slope_cm-1_per_GPa": 6.7, "kinetic_energy_and_motion": "O 100%; stretches Gd–O"}], "bulk_modulus_GPa": 103, "percent_change_of_axes_for_1_percent_of_volume": {"a": 0.29, "c": 0.41}}, "structure": {"cell": {"a": 6.223, "c": 14.969}, "sites": [["Ba", "6a", 0, 0, 0.25], ["Gd", "6b", 0, 0, 0], ["O", "18e", 0.4358, 0, 0.25]], "relaxed_in": "r²SCAN", "starting_structure": "a calculated one from the Alexandria database"}, "ground_state": {"method": "r²SCAN", "program": "dft", "energy_above_hull_meV_per_atom": 122, "magnetic_order": "ferromagnetic"}, "notes_on_the_results": {"notes": ["If it's really a metal, free electrons largely hide the infrared lines.", "The lowest frequency is too near zero to tell whether the crystal would distort, since for such a vibration a real one under 49 cm⁻¹ can't be told from an imaginary one.", "Its harmonic spectrum, by frozen waves, has a mode of 33i cm⁻¹ at Γ, so the crystal may distort at 0 K, and all of this is for the undistorted structure. r²SCAN can invent an imaginary mode in a magnetic metal: in our test it gave a stable ferromagnet (hcp Co) a large one, in two programs. In those waves only one wavevector has an imaginary mode, as in that test, so it may well be invented, and the same error may be in the other modes."]}, "run_times": {"this_property": ["r²SCAN relaxation in a fixed cell, 5 runs (10 atoms, 8×8×8 k-mesh, spin-polarised): from 15 s (1 step) to 20 s (3 steps) on 16 vCPUs (AMD EPYC), summing to 89 s.", "r²SCAN finite-difference Γ-point phonons with their ground state, 3 runs (10 atoms, 8×8×8 k-mesh, spin-polarised): 7.8 to 14 min each on 16 vCPUs (Intel Xeon), summing to 34 min.", "Together these used 9.5 vCPU-hours."]}}